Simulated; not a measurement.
{"series": "Rh(acac)* + H* → Rh* + Hacac* (Hacac is acetylacetone (enol), C5H8O2) (acac is acetylacetonate, C5H7O2), on the clean faces of conductors", "what_changes": "the face", "about": "These values are gathered from the members' own records, and the series may have further members that aren't given here. A pair of members is compared in the methods that have both. The methods disagree on it if two put it in opposite orders, each by more than any stated margin, and it's otherwise too close to tell if one is within that margin. Signs are counted likewise. A percentage is null where the mean size is within the margin. Agreement between methods doesn't show that they're right.", "quantities": [{"quantity": "the reaction's energy, in eV", "methods_and_checks": ["Plane-wave PAW DFT. rev-vdW-DF2 made the structures and vibrations, from starts that learned potentials proposed, and r²SCAN+rVV10, optB88-vdW and RPBE are single points on those structures. optB88-vdW is close kin to rev-vdW-DF2, so their agreement shows little, and RPBE has no dispersion, so it binds large fragments too weakly. A star marks what is adsorbed. Each fragment is alone in its cell on a clean face, where a film that grows is crowded and rough. Energies are electronic, with no zero-point energy unless they say so. Against 9 binding energies of H, O and small molecules on Ru, Rh and Ir, derived from measurements, the mean absolute error was 0.33 eV (29% of the mean size) in rev-vdW-DF2, 0.49 (43%) in r²SCAN+rVV10, 0.33 (29%) in optB88-vdW and 0.29 (25%) in RPBE. In rev-vdW-DF2, all of them were too strong. RPBE's error is mostly that of NH₃ and two alkanes, which it binds too weakly or not at all. In rev-vdW-DF2, 7 differences between them of over 0.2 eV (0.61 on average) were 25% off, and 100% had the right sign. So rev-vdW-DF2 missed our pass mark (0.2 eV and 25%, with differences under 50% off and 85% right in sign). Trends between faces are barely tested. No measured case had a halogen, a precursor or a large ligand, or was on Mo or a compound. In all 26 whole reactions that were checked against tabulated enthalpies (of metal halides, carbonyls and RuO₄), all four methods put the way from the gaseous precursor to the film too far uphill, by a mean 1.6 to 1.9 eV a molecule (47% to 57% of the mean size). Their spread doesn't show this error, and how it's shared among the steps is unknown."], "members": [{"member": "MnP-type RhSi(011)", "rev-vdW-DF2": 1.29, "r²SCAN+rVV10": 1.44, "optB88-vdW": 1.3, "RPBE": 1.14}, {"member": "Rh(100)", "rev-vdW-DF2": 0.06, "r²SCAN+rVV10": 0.17, "optB88-vdW": 0.05, "RPBE": -0.04}, {"member": "Rh(111)", "rev-vdW-DF2": 0.25, "r²SCAN+rVV10": 0.26, "optB88-vdW": 0.34, "RPBE": 0.57}, {"member": "Rh(211)", "rev-vdW-DF2": 0.27, "r²SCAN+rVV10": 0.37, "optB88-vdW": 0.28, "RPBE": 0.16}, {"member": "RhAl(110)", "rev-vdW-DF2": 0.86, "r²SCAN+rVV10": 1.0, "optB88-vdW": 0.89, "RPBE": 0.86}], "agreement": {"margin": 0.05, "all methods but RPBE": {"on_each_member's_sign": {"agree": 4, "disagree": 0, "too_close_to_tell": 1}, "on_each_pair's_order": {"agree": 9, "disagree": 1}}, "all methods": {"on_each_member's_sign": {"agree": 4, "disagree": 0, "too_close_to_tell": 1}, "on_each_pair's_order": {"agree": 9, "disagree": 1}}, "r²SCAN+rVV10 against rev-vdW-DF2": {"on_each_member's_sign": {"agree": 5, "disagree": 0}, "on_each_pair's_order": {"agree": 9, "disagree": 0, "too_close_to_tell": 1}, "mean_difference": 0.102, "mean_absolute_difference_as_percent_of_the_mean_size": 18.7, "mean_absolute_difference_in_changes_between_members_as_percent_of_their_mean_size": 10.4}, "optB88-vdW against rev-vdW-DF2": {"on_each_member's_sign": {"agree": 4, "disagree": 0, "too_close_to_tell": 1}, "on_each_pair's_order": {"agree": 9, "disagree": 0, "too_close_to_tell": 1}, "mean_difference": 0.026, "mean_absolute_difference_as_percent_of_the_mean_size": 5.5, "mean_absolute_difference_in_changes_between_members_as_percent_of_their_mean_size": 7.2}, "RPBE against rev-vdW-DF2": {"on_each_member's_sign": {"agree": 4, "disagree": 0, "too_close_to_tell": 1}, "on_each_pair's_order": {"agree": 9, "disagree": 0, "too_close_to_tell": 1}, "mean_difference": -0.008, "mean_absolute_difference_as_percent_of_the_mean_size": 24.9, "mean_absolute_difference_in_changes_between_members_as_percent_of_their_mean_size": 34.2}}}, {"quantity": "the barrier, as the rise from the reactants to the highest of them, the top and the products, in eV", "methods_and_checks": ["Plane-wave PAW DFT. rev-vdW-DF2 made the structures and vibrations, from starts that learned potentials proposed, and r²SCAN+rVV10, optB88-vdW and RPBE are single points on those structures. optB88-vdW is close kin to rev-vdW-DF2, so their agreement shows little, and RPBE has no dispersion, so it binds large fragments too weakly. A star marks what is adsorbed. Each fragment is alone in its cell on a clean face, where a film that grows is crowded and rough. Energies are electronic, with no zero-point energy unless they say so. Against 15 barriers of small molecules on Ru, Rh, Ir and NiAl, derived from measurements (three are those of functionals that match molecular beams, one of them RPBE), the mean absolute error was 0.41 eV (46% of the mean size) in rev-vdW-DF2, 0.50 (55%) in r²SCAN+rVV10, 0.35 (39%) in optB88-vdW and 0.16 (18%) in RPBE. On average rev-vdW-DF2 put the 7 from the gas 0.56 eV (77%) too low, the 5 splittings on the surface 0.29 eV (31%) too low and the 3 recombinations 0.28 eV (22%) too high. In rev-vdW-DF2, 29 differences between them of over 0.2 eV (0.87 on average) were 58% off, and 86% had the right sign. So rev-vdW-DF2 missed our pass mark (0.2 eV and 25%, with differences under 50% off and 85% right in sign). RPBE met it. Trends between faces are barely tested. No measured case had a halogen, a precursor or a large ligand, or was on Mo or a silicide. In all 26 whole reactions that were checked against tabulated enthalpies (of metal halides, carbonyls and RuO₄), all four methods put the way from the gaseous precursor to the film too far uphill, by a mean 1.6 to 1.9 eV a molecule (47% to 57% of the mean size). Their spread doesn't show this error, and how it's shared among the steps is unknown."], "members": [{"member": "MnP-type RhSi(011)", "rev-vdW-DF2": 1.82, "r²SCAN+rVV10": 1.93, "optB88-vdW": 1.9, "RPBE": 1.54}, {"member": "Rh(100)", "rev-vdW-DF2": 1.16, "r²SCAN+rVV10": 1.32, "optB88-vdW": 1.13, "RPBE": 1.1}, {"member": "Rh(111)", "rev-vdW-DF2": 1.12, "r²SCAN+rVV10": 1.26, "optB88-vdW": 1.16, "RPBE": 1.36}, {"member": "Rh(211)", "rev-vdW-DF2": 1.02, "r²SCAN+rVV10": 1.16, "optB88-vdW": 1.07, "RPBE": 1.08}, {"member": "RhAl(110)", "note": "The Rh–C distance is already 2.83 Å in the minimum before this saddle, which is past what counts as a bond. ", "rev-vdW-DF2": 1.74, "r²SCAN+rVV10": 2.06, "optB88-vdW": 1.65, "RPBE": 1.2}], "agreement": {"margin": 0.05, "all methods but RPBE": {"on_each_member's_sign": {"agree": 5, "disagree": 0}, "on_each_pair's_order": {"agree": 8, "disagree": 1, "too_close_to_tell": 1}}, "all methods": {"on_each_member's_sign": {"agree": 5, "disagree": 0}, "on_each_pair's_order": {"agree": 6, "disagree": 3, "too_close_to_tell": 1}}, "r²SCAN+rVV10 against rev-vdW-DF2": {"on_each_member's_sign": {"agree": 5, "disagree": 0}, "on_each_pair's_order": {"agree": 8, "disagree": 1, "too_close_to_tell": 1}, "mean_difference": 0.174, "mean_absolute_difference_as_percent_of_the_mean_size": 12.7, "mean_absolute_difference_in_changes_between_members_as_percent_of_their_mean_size": 19.8}, "optB88-vdW against rev-vdW-DF2": {"on_each_member's_sign": {"agree": 5, "disagree": 0}, "on_each_pair's_order": {"agree": 9, "disagree": 0, "too_close_to_tell": 1}, "mean_difference": 0.01, "mean_absolute_difference_as_percent_of_the_mean_size": 4.2, "mean_absolute_difference_in_changes_between_members_as_percent_of_their_mean_size": 18.9}, "RPBE against rev-vdW-DF2": {"on_each_member's_sign": {"agree": 5, "disagree": 0}, "on_each_pair's_order": {"agree": 7, "disagree": 1, "too_close_to_tell": 2}, "mean_difference": -0.116, "mean_absolute_difference_as_percent_of_the_mean_size": 17.2, "mean_absolute_difference_in_changes_between_members_as_percent_of_their_mean_size": 85.6}}}]}